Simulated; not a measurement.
{"formula": "TlAg2GaS4", "space_group": "I-4", "property": "effective masses", "method": {"name": "r²SCAN without spin–orbit coupling or phonons, as the bare bands' conductivity masses, averaged over each edge's carriers at 300 K", "program": "The DFT code and BoltzTraP2 26.3.1"}, "notes": ["A carrier's mass is the harmonic mean over directions.", "The distance to the next band is the least at one k-point, among the states within 0.1 eV of the edge.", "The remaining notes are on the crystal's structure and ground state.", "r²SCAN puts Cu's and Ag's filled d levels too high, so such a compound's gap is typically 0.6 to 1.1 eV too narrow, and can close."], "caution": "Some of these results are doubtful; see the notes after them.", "values": {"electron_mass_mₑ": 0.12, "electron_masses_by_direction_mₑ": {"in the ab plane": 0.13, "along c": 0.12}, "electron_density_of_states_mass_mₑ": 0.11, "effective_density_of_conduction_states_at_300_K_per_cm3": 9.5e+17, "conduction_bottom_at": "Γ", "distance_to_the_next_conduction_band_eV": 2.69, "hole_mass_mₑ": 1.1, "hole_masses_by_direction_mₑ": {"in the ab plane": 1.2, "along c": 0.88}, "hole_density_of_states_mass_mₑ": 1.8, "effective_density_of_valence_states_at_300_K_per_cm3": 6e+19, "valence_top_at": "Γ", "distance_to_the_next_valence_band_eV": 0.05}, "structure": {"cell": {"a": 5.839, "c": 11.067}, "sites": [["Tl", "2a", 0, 0, 0], ["Ag", "2b", 0, 0, 0.5], ["Ag", "2c", 0, 0.5, 0.25], ["Ga", "2d", 0, 0.5, 0.75], ["S", "8g", 0.2284, 0.2683, 0.6345]], "relaxed_in": "r²SCAN", "starting_structure": "a calculated one, made by putting other elements into a structure from the Materials Project or the Crystallography Open Database and relaxing it with the learned potential PET-OMat"}, "ground_state": {"method": "r²SCAN", "program": "dft", "energy_above_hull_meV_per_atom": 16, "magnetic_order": "none"}, "notes_on_the_results": {"notes": ["The gap of these bands, 0.52 eV, is well under HSE06's with spin–orbit coupling, 1.18, so a light band's mass is probably too light."], "on_the_method": {"known_error": "These bands' gap is far from HSE06's, which our tests don't cover, and a light band's mass can then be off by a factor of two or more."}}, "run_times": {"this_property": ["r²SCAN single point with band energies (8 atoms, 128 k-points, bands at 39 k-points): 16 s on 4 vCPUs (Intel Xeon).", "r²SCAN single point with band energies, 5 runs (8 atoms, 128 k-points): from 9 s (bands at 266 k-points) to 30 s (bands at 320 k-points) on 16 vCPUs (Intel Xeon), summing to 1.8 min.", "BoltzTraP2, band interpolation and Boltzmann transport (8 atoms, 4 bands, 738 irreducible k-points): 19 s on 4 vCPUs (AMD EPYC).", "Together these used 31 vCPU-minutes."]}}